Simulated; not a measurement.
{"formula": "SrCaRhP", "space_group": "Amm2", "property": "Bader charges", "method": {"name": "r²SCAN, with Bader's analysis of the density", "program": "our DFT code", "known_error": "In our tests on over 100 crystals, our DFT code's and VASP's mean charges of an element differed by 0.01 e in the median, and by about 0.3 e at most, in perchlorates, where our DFT code's match a calculation with all the electrons."}, "notes": ["A Bader charge is not an oxidation state: in a salt it's usually smaller, and in an alloy it also counts how the atoms share the space.", "Our own script averages the atoms' charges, and gives any maximum of the density on a bond between two like atoms of a non-metal or metalloid to those atoms.", "Electrons between the atoms, as in an electride, count as an atom's unless the density has a maximum there."], "structure": {"cell": {"a": 4.444, "b": 4.521, "c": 9.647}, "sites": [["Sr", "2a", 0, 0, 0], ["Ca", "2b", 0.5, 0, 0.2938], ["Rh", "2a", 0, 0, 0.6938], ["P", "2b", 0.5, 0, 0.6119]], "relaxed_in": "r²SCAN", "starting_structure": "a calculated one from the Alexandria database"}, "values": {"mean_charges_e": {"Sr": 1.29, "Ca": 1.36, "Rh": -1.24, "P": -1.41}, "mean_basin_volumes_Å3": {"Sr": 20.3, "Ca": 15.4, "Rh": 30.9, "P": 30.3}}, "ground_state": {"method": "r²SCAN", "program": "our DFT code", "energy_above_hull_meV_per_atom": 90, "magnetic_order": "none"}, "run_times": {"this_property": ["Our DFT code, r²SCAN single point with Bader charges (4 atoms, 2,200 k-points): 43 s on 4 vCPUs (AMD EPYC)."]}}